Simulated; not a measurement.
{"formula": "Ni2HfGa", "space_group": "Fm-3m", "property": "relaxed structure and ground state", "method": {"name": "r²SCAN", "program": "dft", "spin_orbit_shift_from": {"band gap": "r²SCAN+SOC", "formation energy": "r²SCAN+SOC"}, "in_general": "The crystal is relaxed with density functional theory in a plane-wave PAW code, using r²SCAN, a meta-GGA functional, with spin. DFT starts from a learned potential's guess (PET-MAD or PET-OMat) where that lies near the starting structure, and from the starting structure too where the guess goes far. A few collinear magnetic orders are tried wherever a moment survives, and the relaxation keeps the starting symmetry unless such an order lowers it. All this is at 0 K, for perfectly ordered crystals, without zero-point energy, spin–orbit coupling, a Hubbard U or long-range dispersion forces.", "caveats": ["In tests, the formation energies of hafnium's oxides and nitrides differed by up to 0.07 eV per atom between programs that used the same functional."]}, "structure": {"cell": {"a": 6.024}, "sites": [["Ni", "8c", 0.25, 0.25, 0.25], ["Hf", "4a", 0, 0, 0], ["Ga", "4b", 0.5, 0.5, 0.5]], "relaxed_in": "r²SCAN", "starting_structure": "a measured one from the Crystallography Open Database", "before_relaxation": {"space_group": "Fm-3m", "cell": {"a": 6.045}, "sites": [["Ni", "8c", 0.25, 0.25, 0.25], ["Hf", "4a", 0, 0, 0], ["Ga", "4b", 0.5, 0.5, 0.5]]}}, "values": {"volume_Å3_per_atom": 13.66, "density_g_per_cm3": 11.11, "formation_energy_eV_per_atom": -0.554, "cohesive_energy_eV_per_atom": 5.18, "band_gap_eV": 0.0, "formation_energy_with_spin_orbit_eV_per_atom": -0.556, "band_gap_with_spin_orbit_eV": 0.0, "magnetic_order": "none"}, "measured": ["Measured at an unlisted temperature: a = 6.045 Å (Materials Letters 1, 90, 1983; COD 1523077). The relaxed volume is 1.0% smaller."], "notes_on_the_results": {"notes": ["Relaxed Ni₂HfGa: space group Fm-3m, 4 atoms in the primitive cell, 13.66 Å³ per atom, 11.11 g/cm³", "Neighbours: Ni has 4 Hf at 2.61 Å, 4 Ga at 2.61 Å and 6 Ni at 3.01 Å. Hf has 8 Ni at 2.61 Å and 6 Ga at 3.01 Å. Ga has 8 Ni at 2.61 Å and 6 Hf at 3.01 Å.", "Formation energy: −0.554 eV per atom, from ferromagnetic fcc Ni (space group Fm-3m), hcp Hf (space group P6_3/mmc) and α-Ga (space group Cmce).", "Magnetism: no moments. No lower state came from starting with parallel or opposed spins.", "Band gap (r²SCAN): none, so it is a metal. The density of states at the Fermi level, averaged over about 0.1 eV, is 0.68 per eV per atom.", "In r²SCAN it is a metal with spin–orbit coupling and without it. The coupling lowers the density of states at the Fermi level by 0.02 per eV per atom, to 0.66.", "In r²SCAN the coupling lowers the formation energy by 0.002 eV per atom, to −0.556."]}, "run_times": {"this_calculation": ["r²SCAN single point, 15 runs: from 4 s (4 atoms, 8×8×8 k-mesh, light settings) to 27 s (8 atoms, 256 k-points, spin-polarised, light settings) on 4 vCPUs, summing to 2.6 min.", "r²SCAN relaxation, 2 runs (4 atoms, 4 steps): 7 s (9×9×9 k-mesh) and 13 s (16×16×16 k-mesh) on 4 vCPUs (AMD EPYC).", "r²SCAN single point with band energies (4 atoms, 9×9×9 k-mesh, bands at 145 k-points): 10 s on 4 vCPUs (Intel Xeon).", "r²SCAN single point with density of states (4 atoms, 14×14×14 k-mesh): 20 s on 4 vCPUs (Intel Xeon).", "r²SCAN+SOC single point with density of states (4 atoms, 14×14×14 k-mesh): 9 s on 16 vCPUs (Intel Xeon).", "Together these used 16 vCPU-minutes."]}}